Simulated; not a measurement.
{"formula": "Ca2FeAl2Si4BO16", "space_group": "P-1", "property": "relaxed structure and formation energy", "method": {"name": "r²SCAN+U (U = 2.5 eV on Fe)", "program": "dft", "known_error": "On oxides and halides with a U in our tests, it missed measured formation enthalpies by 0.03 eV per atom and volumes by 1% on average. Its competing phases and elements may have used any of our builds. Put on one zero, their energies agreed within 0.13 meV per atom in nine of ten, but about one magnetic run in fifty ended in another state."}, "notes": ["A learned potential took the relaxation's first steps, and DFT finished it. No distortion of lower symmetry was looked for, except any that an order of spins or orbitals brings, so the crystal may be unstable against one.", "The hull is built from a list of measured and predicted phases of these elements, in the same method. Most of those were relaxed by a learned potential and then loosely by DFT, which in a few left the potential's cell as it was.", "The energies of the metals with a U, and of O₂, F₂ and Cl₂, each have a shift that is fitted to measured formation enthalpies.", "A label such as Ca1 counts that element's sites, in the structure's order.", "Our list of phases has no other structure of this formula, so none was compared.", "In our tests on oxides, the gap in r²SCAN with a U missed measured ones by 0.5 eV on average, and was about as often too wide as too narrow.", "r²SCAN+U can choose the wrong magnetic order, or give one to a crystal that really has none."], "caution": "Some of these results are doubtful; see the notes after them.", "values": {"formation_energy_eV_per_atom": -3.055, "energy_above_hull_meV_per_atom": 55, "band_gap_eV": 1.42, "gap_is_direct": false, "least_direct_gap_eV": 1.45, "density_g_per_cm3": 3.37, "volume_Å3_per_atom": 10.79, "magnetic_order": "ferromagnetic", "kind_of_order_is_decided_in_this_method": false, "net_moment_μB_per_formula_unit": 5.0, "dimensions_of_bonding": 3, "is_polar": false, "nearest_neighbours_Å": {"B–O": 1.41, "Si–O": 1.59, "Al–O": 1.79, "Fe–O": 1.9, "Ca–O": 2.2}, "neighbours": {"Ca1": "6 O at 2.20 to 2.56 Å [1 more O at 3.11 Å]", "Ca2": "7 O at 2.21 to 2.82 Å [1 more O at 3.01 Å]", "Fe": "6 O at 1.90 to 2.28 Å [FeO₆ octahedron, uneven bonds, angles 65 to 104°]", "Al1 and Al2": "6 O at 1.79 to 2.00 Å [AlO₆ octahedron, uneven bonds, angles 82 to 105°]", "Si1, Si2, Si3 and Si4": "4 O at 1.59 to 1.68 Å [SiO₄ tetrahedron, angles 101 to 121°]", "B": "4 O at 1.41 to 1.54 Å", "O1, O9 and O15": "1 Si at 1.59 to 1.61 Å, 1 Al at 1.87 to 1.92 Å (Si–O–Al 125 to 136°) and 1 Ca at 2.20 to 2.29 Å", "O2": "1 Si at 1.62 Å, 1 Fe at 1.99 Å and 1 Al at 2.00 Å", "O3": "2 Al at 1.79 and 1.81 Å (99° apart) and 1 Ca at 2.27 Å", "O4": "1 Si at 1.61 Å, 1 Al at 1.95 Å (Si–O–Al 127°) and 2 Ca at 2.34 and 2.42 Å", "O5": "2 Si at 1.63 and 1.64 Å (141° apart) and 1 Ca at 2.82 Å", "O6": "1 Si at 1.66 Å, 1 Al at 1.90 Å (Si–O–Al 118°), 1 Fe at 2.28 Å and 1 Ca at 2.56 Å", "O7 and O8": "1 Si at 1.61 to 1.63 Å, 1 Fe at 1.90 to 1.97 Å (Si–O–Fe 132 to 141°) and 1 Ca at 2.37 to 2.45 Å", "O10": "1 B at 1.54 Å, 1 Si at 1.68 Å (B–O–Si 129°), 1 Fe at 2.28 Å and 1 Ca at 2.54 Å", "O11": "1 B at 1.41 Å, 2 Al at 1.91 and 2.00 Å and 1 Ca at 2.67 Å", "O12": "2 Si at 1.62 and 1.66 Å (155° apart)", "O13": "1 Si at 1.60 Å and 2 Al at 1.89 and 1.98 Å", "O14": "1 B at 1.47 Å, 1 Si at 1.64 Å (B–O–Si 120°) and 1 Ca at 2.53 Å", "O16": "1 B at 1.53 Å, 1 Si at 1.66 Å (B–O–Si 129°) and 1 Fe at 2.06 Å"}, "shortest_distances_of_other_pairs_Å": {"Al–Al": 2.75, "Al–Si": 3.07, "Si–Si": 3.08, "Fe–Al": 3.1, "Ca–B": 3.13, "Ca–Al": 3.13, "Fe–Si": 3.21, "Ca–Si": 3.24, "Ca–Fe": 3.48, "Ca–Ca": 3.51}, "lowest_mixture_of_other_formulas": [{"formula": "Ca3Al2Si3O12", "space_group": "Ia-3d", "share_of_atoms": 0.427, "formation_energy_eV_per_atom": -3.401, "structure_is_from": "the Materials Project"}, {"formula": "SiO2", "space_group": "P3_221", "share_of_atoms": 0.179, "formation_energy_eV_per_atom": -3.12, "structure_is_from": "the Materials Project"}, {"formula": "CaSi2B2O8", "space_group": "Pnma", "share_of_atoms": 0.167, "formation_energy_eV_per_atom": -3.079, "structure_is_from": "the Materials Project"}, {"formula": "Al16Si2B6O37", "space_group": "C2/m", "share_of_atoms": 0.13, "formation_energy_eV_per_atom": -3.216, "structure_is_from": "OQMD"}, {"formula": "Fe2O3", "space_group": "R-3c", "share_of_atoms": 0.096, "formation_energy_eV_per_atom": -1.703, "structure_is_from": "the Materials Project"}], "energy_above_that_mixture_meV_per_atom": 55}, "structure": {"cell": {"a": 7.193, "b": 8.987, "c": 9.006, "alpha": 87.97, "beta": 77.21, "gamma": 81.17}, "sites": [["Ca", "2i", 0.1718, 0.4007, 0.0927], ["Ca", "2i", 0.2358, 0.8816, 0.6738], ["Fe", "2i", 0.232, 0.6229, 0.3825], ["Al", "2i", 0.0555, 0.2391, 0.8136], ["Al", "2i", 0.3418, 0.0861, 0.9424], ["Si", "2i", 0.2115, 0.2714, 0.4474], ["Si", "2i", 0.2181, 0.9806, 0.2736], ["Si", "2i", 0.2967, 0.5115, 0.7329], ["Si", "2i", 0.3507, 0.7363, 0.9828], ["B", "2i", 0.4659, 0.2111, 0.6299], ["O", "2i", 0.0215, 0.933, 0.2513], ["O", "2i", 0.0486, 0.3113, 0.6026], ["O", "2i", 0.1015, 0.1908, 0.9983], ["O", "2i", 0.1213, 0.4381, 0.8358], ["O", "2i", 0.1375, 0.1421, 0.3625], ["O", "2i", 0.2092, 0.6737, 0.1366], ["O", "2i", 0.2302, 0.4178, 0.3394], ["O", "2i", 0.2294, 0.6221, 0.6013], ["O", "2i", 0.2805, 0.8939, 0.9076], ["O", "2i", 0.3205, 0.8551, 0.3856], ["O", "2i", 0.3299, 0.1442, 0.7383], ["O", "2i", 0.3734, 0.6103, 0.8477], ["O", "2i", 0.386, 0.0044, 0.13], ["O", "2i", 0.4246, 0.2016, 0.4778], ["O", "2i", 0.4434, 0.2633, 0.9785], ["O", "2i", 0.4745, 0.376, 0.6619]], "relaxed_in": "r²SCAN+U (U = 2.5 eV on Fe)", "before_relaxation": {"source": "a calculated one from the Alexandria database", "space_group": "P-1", "cell": {"a": 7.274, "b": 9.069, "c": 9.113, "alpha": 88.08, "beta": 77.36, "gamma": 81.2}, "sites": [["Ca", "2i", 0.1723, 0.4003, 0.0919], ["Ca", "2i", 0.238, 0.8828, 0.6725], ["Fe", "2i", 0.2332, 0.6238, 0.3826], ["Al", "2i", 0.0551, 0.2388, 0.8129], ["Al", "2i", 0.3419, 0.0865, 0.942], ["Si", "2i", 0.2115, 0.2719, 0.4478], ["Si", "2i", 0.2189, 0.9801, 0.273], ["Si", "2i", 0.296, 0.5118, 0.7333], ["Si", "2i", 0.3503, 0.7369, 0.9827], ["B", "2i", 0.4648, 0.2119, 0.6311], ["O", "2i", 0.0206, 0.9343, 0.2526], ["O", "2i", 0.047, 0.3101, 0.6018], ["O", "2i", 0.103, 0.1913, 0.9962], ["O", "2i", 0.1198, 0.4388, 0.8345], ["O", "2i", 0.1411, 0.1417, 0.3615], ["O", "2i", 0.2093, 0.6753, 0.1368], ["O", "2i", 0.2296, 0.418, 0.3398], ["O", "2i", 0.2322, 0.623, 0.6013], ["O", "2i", 0.2813, 0.8938, 0.9053], ["O", "2i", 0.3214, 0.8539, 0.3847], ["O", "2i", 0.3304, 0.1438, 0.7381], ["O", "2i", 0.3715, 0.6093, 0.8497], ["O", "2i", 0.3854, 0.003, 0.1289], ["O", "2i", 0.4239, 0.2029, 0.4797], ["O", "2i", 0.4429, 0.2632, 0.9805], ["O", "2i", 0.4743, 0.376, 0.664]]}}, "notes_on_the_results": {"notes": ["Its formula gives only the ratio of its atoms. Judged by their distances, some form B2Si8O30 groups.", "The lowest orders that were compared lie within 1 meV per magnetic atom of each other, so in this method the crystal would order only below about 10 K, if at all, unless other pairs of spins couple more strongly.", "Through its 6 O, Ca1 shares edges with 1 Ca, 1 Fe and 3 Al, and corners with 5 Si. Through its 7 O, Ca2 shares edges with 1 Fe, 2 Al, 1 Si and 1 B, and corners with 5 Si and 1 B. Through its 6 O, Fe shares edges with 2 Ca, 1 Al and 1 B, and corners with 6 Si. Through its 6 O, Al1 shares edges with 3 Ca, 1 Fe and 1 Al, and corners with 4 Si and 1 B. Through its 6 O, Al2 shares edges with 2 Ca and 2 Al, and corners with 4 Si and 1 B. Through their 4 O, Si1 and Si3 each share corners with 3 Ca, 2 Fe, 1 Al, 1 Si (Si–O–Si 141 to 155°) and 1 B. Through its 4 O, Si2 shares an edge with 1 Ca, and corners with 1 Ca, 1 Fe, 3 Al, 1 Si (Si–O–Si 141°) and 1 B. Through its 4 O, Si4 shares corners with 3 Ca, 1 Fe, 3 Al and 1 Si (Si–O–Si 155°). Through its 4 O, B shares edges with 1 Ca and 1 Fe, and corners with 1 Ca, 2 Al and 3 Si.", "The formation energy is relative to fcc Ca, Fe's fitted energy, fcc Al, diamond Si, α-rhombohedral B and O₂'s fitted energy.", "The relaxed crystal is itself among the listed phases, one from the Materials Project, and the Materials Project or the COD lists a sample in its space group.", "The magnetic order is undecided, since the lowest states are too close to rank with confidence.", "Occupations of the d shells' natural orbitals, out of 1 for each spin, with U = 2.5 eV on Fe: Fe, majority 1.00 × 3, 0.99 × 2 and minority 0.23 × 2, 0.11, 0.09, 0.07.", "The band gap is indirect, from the zone-boundary point k = (0, 0.5, 0) to the zone-boundary point k = (0.5, 0.5, 0). Both edges of the gap belong to the minority spin. The least direct gap within one spin lies at a point near k = (0.17, 0.39, 0.23). Here k is in the reciprocal axes of the conventional cell."]}, "run_times": {"relaxation_and_ground_state": ["The learned potential PET-OMat, first guess at the structure, which DFT may not use (52 atoms): 19 s on 4 vCPUs (AMD EPYC).", "r²SCAN+U single point, 27 runs: from 15 s (52 atoms, 24 k-points, light settings) to 2.0 min (104 atoms, 40 k-points, spin-polarised) on 16 vCPUs, summing to 15 min.", "r²SCAN+U relaxation (52 atoms, 24 k-points, spin-polarised, 6 steps): 60 s on 16 vCPUs (AMD EPYC).", "r²SCAN+U single point with band energies, 2 runs (52 atoms, 80 k-points, spin-polarised): 1.8 min (bands at 52 k-points) and 2.2 min (bands at 76 k-points) on 16 vCPUs (AMD EPYC).", "Together these used 5.4 vCPU-hours."]}}